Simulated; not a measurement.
{"formula": "RbAg3S2", "space_group": "C2/m", "property": "point defect", "of": {"defect": "interstitial H"}, "method": {"name": "r²SCAN supercell at one k-point, searched from several starting structures in PBEsol, corrected for its size, and set against HSE06's band edges", "program": "VASP 6.6.1, with our DFT code for the band edges and the permittivity, and pydefect 0.10.1 for the correction", "known_error": "Hydrogen's levels were 0.07 eV from measured ones on average in eight semiconductors; formation energies were 0.5 eV off for Schottky and Frenkel pairs, nearly all in halides, and a like calculation of neutral oxygen vacancies was 0.8 eV off."}, "notes": ["Charges from +1 to −1 were calculated, in a supercell of 48 atoms whose images lie 9.8 Å apart. There, at one mean-value k-point, away from Γ, VASP relaxed 13 defect structures with PBEsol, and then, with r²SCAN, the best at each charge that the defect held. A relaxation stops, often at its first step in the second functional, once it is predicted to gain under 4 meV more in the first or 8 meV in the second, and that gain is counted. One that runs out of steps may have up to 50 meV left. The size correction (after Kumagai and Oba) uses a static permittivity of 10.2 to 16.2 by axis.", "H₂ is taken as no richer than at 1000 K and 1 bar, and all else is at 0 K. Steam and hydrogen's other gaseous compounds are counted only as solids at 0 K, so in a crystal that hydrogen reduces easily the true formation energy is higher.", "The remaining notes are on the crystal's structure and ground state.", "r²SCAN puts Cu's and Ag's filled d levels too high, so such a compound's gap is typically 0.6 to 1.1 eV too narrow, and can close."], "caution": "Some of these results are doubtful; see the notes after them.", "structure": {"cell": {"a": 16.073, "b": 4.298, "c": 8.858, "beta": 114.34}, "sites": [["Rb", "4i", 0.1329, 0, 0.0414], ["Ag", "4i", 0.0604, 0, 0.4054], ["Ag", "4i", 0.3111, 0, 0.5865], ["Ag", "4i", 0.4025, 0, 0.3493], ["S", "4i", 0.1967, 0, 0.704], ["S", "4i", 0.4805, 0, 0.773]], "relaxed_in": "r²SCAN", "starting_structure": "a calculated one from the Materials Project"}, "values": {"host_band_gap_eV": 1.15, "stable_charges": [1, -1], "further_charges_may_be_stable": true, "transition_levels": [{"charges": "+1/-1", "above_valence_band_eV": 1.04, "below_conduction_band_eV": 0.11}], "formation_energy_with_fermi_level_at_valence_band_top_eV": {"+1": 0.47, "-1": 2.55}, "formation_energy_with_fermi_level_in_mid_gap_eV": 1.04, "growth_for_these_energies": {"favours_the_defect": "most", "chemical_potentials_from_elements_at_0_K_eV": {"H": -0.71}, "in_equilibrium_with": ["H₂ gas at 1000 K and 1 bar"]}}, "ground_state": {"method": "r²SCAN", "program": "our DFT code", "energy_above_hull_meV_per_atom": 9, "magnetic_order": "none"}, "notes_on_the_results": {"notes": ["Aligned by the mean electrostatic potential, HSE06's valence-band top lies 0.45 eV below r²SCAN's, and its conduction-band bottom 0.13 eV above r²SCAN's, whose gap is 0.57 eV with the supercell's settings. Unless it is said below, a deep level stays put while those edges move, so its depth changes by that edge's shift.", "The level (+1/−1) takes more than one electron at once, but there the charge 0 lies 0.09 eV higher by a hydrogen-like estimate, so near that a negative U isn't shown.", "At a charge of +1, it has 1 S at 1.39 Å, and 2 Ag atoms have moved 0.6 to 0.8 Å away from it. At a charge of −1, it has 3 Ag at 1.82 to 2.03 Å.", "The level (+1/−1) lies so near the conduction-band bottom that the charge −1 may not be stable. Only its likeliest places were calculated, so a lower one may have been missed. Only the nearest neighbours are listed, so longer bonds may be left out.", "The remaining notes are on the crystal's structure and ground state.", "Another structure of this formula, one from OQMD in space group P-3m1, lies 6 meV per atom below the crystal."]}, "run_times": {"this_property": ["Our DFT code, r²SCAN single point (12 atoms, 36 k-points): 8 s on 4 vCPUs (AMD EPYC).", "Our DFT code, HSE06 single point with band energies (12 atoms, 60 k-points, bands at 3 k-points): 2.3 min on 16 vCPUs (AMD EPYC).", "Our DFT code, r²SCAN single point with band energies (12 atoms, 80 k-points, bands at 4 k-points): 14 s on 4 vCPUs (AMD EPYC).", "Our DFT code, r²SCAN DFPT Γ-point phonons, permittivity and Born charges with their ground state (12 atoms, 144 k-points, 576-point k-mesh for the density and further k-points of its own for the field's response): 3.9 min on 16 vCPUs (AMD EPYC).", "pydefect, finite-size charge corrections, 13 runs: 2 to 3 s each on 4 vCPUs (AMD EPYC), summing to 28 s.", "Its runs, timed or not, include those on the perfect crystal, and any on an element, but not those behind its hull of competing phases."]}}